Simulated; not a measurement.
{"reaction": "WOF4(NH2Me) → WOF4 + MeNH2", "what": "Loss of NH2Me from tetrafluoro(methylamine)oxotungsten as a neutral molecule, in the gas", "ligands": {"NH2Me": "methylamine"}, "about": "Each species is calculated as one uncharged molecule in vacuum, in its lowest form found, whatever its form in a real solid, liquid or vapour. Molecules are chosen to fill series, and some have never been made.", "series": ["Loss of L from WOF4L as a neutral molecule, in the gas"], "method": {"program": "The DFT code, in Gaussian basis sets, with all electrons and scalar relativity (X2C).", "structures": "Shapes, conformers and spins were searched with the learned potential OrbMol-v2. The lowest few of each spin were then relaxed in PBE0-D3(BJ), which also gave the harmonic vibrations. That used x2c-TZVPPall on C and H, and the energies' basis on other atoms.", "energies": "Single points on those structures, each with a search for lower electronic states, in x2c-TZVPPall (quadruple zeta from K on) with added diffuse functions, and with no counterpoise correction. Open shells are unrestricted, and so is a singlet where that lowers it. Each species has the spin that is lowest in ωB97M-V, which is the main method. ωB97M(2) is a double hybrid.", "CCSD(T)": "On restricted Hartree–Fock orbitals, in x2c-TZVPPall, plus MP2's change on going to x2c-QZVPPall with added diffuse functions. Hf to Hg instead have cc-pwCVTZ-PP and cc-pwCVQZ-PP, with core potentials. The valence is correlated, with any shells just under it, and the rest is frozen. It isn't extrapolated to a complete basis.", "thermal_terms": "An ideal gas at 1 bar, of rigid rotors with PBE0-D3(BJ)'s unscaled harmonic vibrations. The entropy of modes under about 100 cm⁻¹ is damped by Grimme's formula. Only one conformer counts, so entropies and free energies of floppy molecules are rough. All the methods share these terms, and the spin–orbit shift.", "charges_and_bond_orders": "Intrinsic charges and spin populations come from the DFT code's own form of intrinsic atomic orbitals, and bond orders are Wiberg–Mayer indices in similar orbitals.", "spin_orbit_coupling": "Its shift is that of self-consistent two-component PBE0, in a triple-zeta basis with spin–orbit core potentials on heavy atoms. A light degenerate radical has its first-order lowering instead, and a free F, Cl or Br atom has its hydride's shift plus that lowering (an atom's from the DFT code's built-in PBE atom)."}, "check_against_measurements": "On 25 measured binding enthalpies of neutral ligands (mostly CO on transition metals, and amines and ethers on group 13), ωB97M-V is off by a mean of 13 kJ/mol (12%), and misses the marks that were set beforehand. Its changes between like molecules are 52% off, and 23 of the 27 clear ones have the right sign. The other methods' mean errors are PBE0-D3(BJ) 14% (a miss), r²SCAN-D4 17% (a miss), ωB97M(2) 27% (a miss), CCSD(T) 9.9% on 18. CCSD(T)'s leaves out 2 cases with a free Cu atom or opposed spins, withheld by a rule made after this check showed that such values can be far off.", "check_of_the_search": "Of 139 random reactions that were searched again, with 2.5 times the effort and other random starts, 0 of 263 species and 2 of 32 saddles came out over 4 kJ/mol lower. The largest fall in a barrier was 41 kJ/mol (13%). The reaction enthalpies moved by a mean of 0.1 kJ/mol (0.04%). That leaves out 1 whose repeat hadn't ended.", "products_less_reactants": {"enthalpy_at_298_K_kJ_per_mol": {"ωB97M-V": 116.1, "PBE0-D3(BJ)": 110.9, "r²SCAN-D4": 112.6, "ωB97M(2)": 120.5, "CCSD(T)": 121.6}, "agreement": "The 5 values agree on its sign. They span 11 kJ/mol, or 9% of ωB97M-V's.", "its_parts_kJ_per_mol": {"ωB97M-V electronic energy": 125.2, "spin–orbit shift": -0.5, "PBE0-D3(BJ) zero-point energy": -9.6, "heating to 298 K": 1.0}, "PBE0-D3(BJ)_entropy_at_298_K_J_per_mol_K": 154, "ωB97M-V_Gibbs_energy_at_1_bar_kJ_per_mol": {"298 K": 70, "500 K": 38, "700 K": 8}, "D3(BJ)_dispersion's_part_of_PBE0's_value_kJ_per_mol": 12.0}, "the_broken_bond_in_PBE0-D3(BJ)": {"ligand": "NH2Me", "distances_Å": {"W–N": 2.404}, "bond_order": 0.25, "relaxed_force_constant_N_per_m": 91, "ligand's_intrinsic_charge_e": 0.17, "ligand's_Bader_charge_e": 0.12, "electronic_energy_to_part_the_unrelaxed_fragments_kJ_per_mol": 138, "their_relaxation_afterwards_kJ_per_mol": {"the rest": -16, "the ligand": -1}}, "ceilings_on_the_rate": {"method": "A rough ceiling, as no path was searched: the equilibrium constant, times the rate at which the two products would rejoin if every collision of hard spheres 5 Å across did so, and at most kT/h. A barrier to rejoining, a change of spin or the need to line up makes the real rate lower, perhaps by powers of ten. It's the forward rate alone, in the high-pressure limit, so a small molecule at a reactor's pressure can be far slower, and a surface far faster. The rates aren't checked against measurements, and an error of 10 kJ/mol changes one 8-fold at 300 °C. The methods share their entropies, whose error can be tenfold too, and isn't in the spread.", "200 °C": {"log10_of_the_rate_per_s": {"ωB97M-V": 5.1, "PBE0-D3(BJ)": 5.7, "r²SCAN-D4": 5.5, "ωB97M(2)": 4.7, "CCSD(T)": 4.5}, "spread_across_methods_in_powers_of_ten": 1.2, "in_ωB97M-V": {"set_by": "the products' parting", "ΔH_kJ_per_mol": 114, "log10_of_the_prefactor_of_exp(−ΔH/RT)_per_s": 17.7}}, "300 °C": {"log10_of_the_rate_per_s": {"ωB97M-V": 7.3, "PBE0-D3(BJ)": 7.8, "r²SCAN-D4": 7.7, "ωB97M(2)": 6.9, "CCSD(T)": 6.8}, "spread_across_methods_in_powers_of_ten": 1.0, "in_ωB97M-V": {"set_by": "the products' parting", "ΔH_kJ_per_mol": 113, "log10_of_the_prefactor_of_exp(−ΔH/RT)_per_s": 17.6}}, "400 °C": {"log10_of_the_rate_per_s": {"ωB97M-V": 8.9, "PBE0-D3(BJ)": 9.3, "r²SCAN-D4": 9.1, "ωB97M(2)": 8.5, "CCSD(T)": 8.4}, "spread_across_methods_in_powers_of_ten": 0.8, "in_ωB97M-V": {"set_by": "the products' parting", "ΔH_kJ_per_mol": 111, "log10_of_the_prefactor_of_exp(−ΔH/RT)_per_s": 17.5}}}, "species": [{"species": "WOF4(NH2Me)", "name": "tetrafluoro(methylamine)oxotungsten", "formula": "CH5F4NOW", "spin": "singlet", "starts_relaxed": {"by the learned potential": 40, "by DFT, until clearly higher": 2}, "in_PBE0-D3(BJ)": {"bonds_to_the_centre": [{"ligand": "O", "count": 1, "distances_Å": {"W–O": 1.678}, "bond_order": 1.93, "relaxed_force_constant_N_per_m": 983, "ligand's_intrinsic_charge_e": -0.49}, {"ligand": "F", "count": 4, "distances_Å": {"W–F": 1.863}, "bond_order": 0.72, "relaxed_force_constant_N_per_m": 433, "ligand's_intrinsic_charge_e": -0.48}, {"ligand": "NH2Me", "count": 1, "distances_Å": {"W–N": 2.404}, "bond_order": 0.25, "relaxed_force_constant_N_per_m": 91, "ligand's_intrinsic_charge_e": 0.17}], "angles_degrees": {"F–W–F": [88, 159], "F–W–N": [79, 80], "F–W–O": [101], "N–W–O": [179]}, "centre's_charge_e": {"intrinsic": 2.24, "Bader": 3.3}, "dipole_moment_D": 5.11, "highest_filled_level_eV": -9.35, "orbital_gap_eV": 6.28, "zero_point_energy_kJ_per_mol": 212.2, "entropy_at_298_K_J_per_mol_K": 427, "strongest_harmonic_infrared_bands_[cm⁻¹,km/mol]": [[667, 477], [1030, 127], [1061, 106], [1079, 117], [1236, 39]], "atoms_Å": "W 0.000 0.000 0.000; O 1.300 0.842 -0.647; F 0.629 -1.749 -0.118; F -0.996 -0.334 -1.538; F 0.466 -0.023 1.800; F -1.166 1.399 0.373; C -2.491 -0.722 2.130; N -1.859 -1.227 0.904; H -2.853 0.288 1.951; H -1.745 -0.679 2.921; H -3.323 -1.350 2.454; H -2.542 -1.282 0.156; H -1.521 -2.172 1.048"}}, {"species": "WOF4", "name": "tetrafluorooxotungsten", "formula": "F4OW", "spin": "singlet", "starts_relaxed": {"by the learned potential": 16, "by DFT, until clearly higher": 3}, "in_PBE0-D3(BJ)": {"bonds_to_the_centre": [{"ligand": "O", "count": 1, "distances_Å": {"W–O": 1.666}, "bond_order": 1.96, "relaxed_force_constant_N_per_m": 1038, "ligand's_intrinsic_charge_e": -0.49}, {"ligand": "F", "count": 4, "distances_Å": {"W–F": 1.843}, "bond_order": 0.77, "relaxed_force_constant_N_per_m": 486, "ligand's_intrinsic_charge_e": -0.45}], "angles_degrees": {"F–W–F": [86, 149], "F–W–O": [105]}, "centre's_charge_e": {"intrinsic": 2.3, "Bader": 3.28}, "dipole_moment_D": 0.4, "highest_filled_level_eV": -11.69, "orbital_gap_eV": 7.7, "zero_point_energy_kJ_per_mol": 34.0, "entropy_at_298_K_J_per_mol_K": 340, "strongest_harmonic_infrared_bands_[cm⁻¹,km/mol]": [[239, 43], [302, 13], [705, 451], [744, 46], [1106, 109]], "atoms_Å": "W 0.000 0.000 0.000; O -1.034 -1.286 0.222; F -0.773 1.410 0.900; F 1.381 -0.655 -1.030; F -0.579 0.834 -1.538; F 1.187 -0.078 1.408"}}, {"species": "MeNH2", "name": "methylamine", "formula": "CH5N", "smiles": "CN", "spin": "singlet"}], "run_times": ["search over shapes, conformers and spins, with the learned potential OrbMol-v2, 3 runs (6 to 13 atoms): 12 to 84 s each on 4 vCPUs (AMD EPYC, Intel Xeon).", "PBE0-D3(BJ) relaxations and vibrations, in the DFT code (13 atoms): 402 s on 8 vCPUs (AMD EPYC).", "single points in four functionals, with PBE0's charges and bond orders, in the DFT code (13 atoms): 126 s on 8 vCPUs (AMD EPYC).", "PBE0-D3(BJ) relaxations and vibrations, in the DFT code, 2 runs (6 to 7 atoms): 18 to 369 s each on 4 vCPUs (AMD EPYC).", "single points in four functionals, with PBE0's charges and bond orders, in the DFT code, 2 runs (6 to 7 atoms): 11 to 45 s each on 4 vCPUs (AMD EPYC).", "PBE0 single points without and with spin–orbit coupling, in the DFT code, 3 runs (6 to 13 atoms): 3 to 23 s each on 4 vCPUs (AMD EPYC).", "CCSD(T) in a triple-zeta basis, and MP2 in a quadruple-zeta one, in the DFT code, 2 runs (6 to 13 atoms): 30 to 413 s each on 16 vCPUs (AMD EPYC).", "CCSD(T) in a triple-zeta basis, and MP2 in a quadruple-zeta one, in the DFT code (7 atoms): 5 s on 4 vCPUs (AMD EPYC).", "PBE0-D3(BJ) single points of the two unrelaxed fragments, in the DFT code (6 atoms): 21 s on 4 vCPUs (AMD EPYC)."]}